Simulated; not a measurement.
{"formula": "V4ZnC3", "space_group": "P6_3/mmc", "property": "Bader charges", "method": {"name": "r²SCAN, with Bader's analysis of the density", "program": "our DFT code", "known_error": "In our tests on over 100 crystals, our DFT code's and VASP's mean charges of an element differed by 0.01 e in the median, and by about 0.3 e at most, in perchlorates, where our DFT code's match a calculation with all the electrons."}, "notes": ["Sites are numbered by element in the order of the structure's list, and are given only where an element's atoms differ by 0.05 e or more.", "A Bader charge is not an oxidation state: in a salt it's usually smaller, and in an alloy it also counts how the atoms share the space.", "Our own script averages the atoms' charges, and gives any maximum of the density on a bond between two like atoms of a non-metal or metalloid to those atoms.", "Electrons between the atoms, as in an electride, count as an atom's unless the density has a maximum there."], "values": {"mean_charges_e": {"V": 1.39, "Zn": -0.49, "C": -1.69}, "charges_of_unlike_sites_e": {"V1": 1.19, "V2": 1.6, "C1": -1.61, "C2": -1.74}, "mean_basin_volumes_Å3": {"V": 8.6, "Zn": 17.0, "C": 10.5}}, "structure": {"cell": {"a": 2.908, "c": 22.619}, "sites": [["V", "4e", 0, 0, 0.1547], ["V", "4f", "1/3", "2/3", 0.0544], ["Zn", "2c", "1/3", "2/3", 0.25], ["C", "2a", 0, 0, 0], ["C", "4f", "1/3", "2/3", 0.6089]], "relaxed_in": "r²SCAN", "starting_structure": "a calculated one from the Open Quantum Materials Database"}, "ground_state": {"method": "r²SCAN", "program": "our DFT code", "energy_above_hull_meV_per_atom": 47, "magnetic_order": "none"}, "run_times": {"this_property": ["Our DFT code, r²SCAN single point with Bader charges (16 atoms, 867 k-points): 42 s on 4 vCPUs (AMD EPYC)."]}}